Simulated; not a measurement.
{"formula": "MoPd12Au3", "space_group": "P4/mmm", "property": "magnetic ground state among collinear orders", "method": {"name": "r²SCAN", "program": "dft", "known_error": "On metals with no moment on V to Ni or in an f shell in our tests, it told rightly whether a magnet has a net moment or is an antiferromagnet in 4 of 7, gave moments to 7 of 18 that have no magnetic order, and made weak magnets' moments several times too large. Its competing phases and elements may have used any of our builds. Put on one zero, their energies agreed within 0.13 meV per atom in nine of ten, but about one magnetic run in fifty ended in another state."}, "notes": ["The moments are spins alone, and a site's is that within a sphere whose radius is about 0.4 of its atom's shortest bond.", "A label such as Pd2 counts that element's sites, in the structure's order.", "The values with spin–orbit coupling rest on a further run, with no atom moved and the spins started along c. All the others leave it out."], "caution": "Some of these results are doubtful; see the notes after them.", "structure": {"cell": {"a": 3.944, "c": 15.807}, "sites": [["Mo", "1a", 0, 0, 0], ["Pd", "1c", 0.5, 0.5, 0], ["Pd", "1d", 0.5, 0.5, 0.5], ["Pd", "2h", 0.5, 0.5, 0.2465], ["Pd", "4i", 0, 0.5, 0.1176], ["Pd", "4i", 0, 0.5, 0.3741], ["Au", "1b", 0, 0, 0.5], ["Au", "2g", 0, 0, 0.2479]], "relaxed_in": "r²SCAN", "starting_structure": "a calculated one from the Alexandria database"}, "values": {"magnetic_order": "ferrimagnetic", "kind_of_order_is_decided_in_this_method": false, "net_moment_μB_per_formula_unit": 0.43, "magnetisation_T": 0.02, "site_moments_μB": {"Mo": -0.31, "Pd2": 0.21, "Pd3": 0.05, "Pd5": 0.13}, "spin_polarisation_at_fermi_level_percent": -21, "with_spin_orbit": {"sizes_of_spin_moments_μB": {"Mo": 0.27, "Pd": {"from": 0.01, "to": 0.17}}, "net_spin_moment_μB_per_formula_unit": 0.26}, "without_it_on_the_same_k_points": {"sizes_of_spin_moments_μB": {"Mo": 0.28, "Pd": {"from": 0.0, "to": 0.21}}, "net_spin_moment_μB_per_formula_unit": 0.42}, "list_of_orders": [{"order": "the ground state's order (spins opposed in none of the Mo–Mo pairs at 3.94 Å and all of the Mo–Pd2 pairs at 8.38 Å)", "energy_meV_per_magnetic_atom": 0}, {"order": "spins opposed in all of the Mo–Mo pairs at 3.94 Å (0.4 μB on Mo and 0.1 μB on Pd)", "energy_meV_per_magnetic_atom": 0.5}, {"order": "spins opposed in all of the Mo–Mo pairs at 3.94 Å (0.4 μB on Mo and no moment on Pd)", "energy_meV_per_magnetic_atom": 0.9}]}, "ground_state": {"method": "r²SCAN", "program": "dft", "energy_above_hull_meV_per_atom": 21}, "notes_on_the_results": {"notes": ["By their coarse meshes of k-points, the list's energies can be several meV off.", "The polarisation is averaged over about 0.1 eV, and is negative since it favours the minority spin.", "The magnetic order is undecided, since the lowest states are too close to rank with confidence. One of them has opposed spins and no net moment, and the values are for another. Spins are parallel out to 7.89 Å, and opposed in all of the Mo–Pd2 pairs at 8.38 Å and in none of the Mo–Mo pairs at 8.82 Å. DFT often gives a metal weak moments that the real one lacks, so this one's may not be real.", "No state is clearly lower than this one, of those found from eight collinear starts. The list's distances and energies, per magnetic atom, are from rougher runs with fewer k-points, on the structure relaxed from parallel spins. Some spins of a parallel start turned over by themselves, so there is no relaxed parallel state to compare with. The list leaves out further states, from +1.5 up. The atoms that count as magnetic here are all of the Mo and 1/12 of the Pd."]}}